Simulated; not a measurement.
{"formula": "Sc3CrO6", "space_group": "R-3", "property": "a calculation that gave no result", "of": "the optical frequencies, with the atoms that move in each", "method": {"name": "lattice dynamics at Γ, starting from the crystal as relaxed in revTPSS", "program": "VASP 6.6.1", "in_general": "The harmonic frequencies at the zone centre of the primitive cell are calculated in the ground state's own method and magnetic order, for a metal or an insulator. They leave out the longitudinal shift, anharmonicity and the rest of the zone, so they can't show that a crystal is stable. Against 15 or more crystals' measurements, r²SCAN's and HSE06's highest frequency was typically 2 or 3% off, more if soft. Our DFT code gives the force constants, or VASP the forces on displaced atoms, from which our own scripts take them. The scripts impose the crystal's symmetry and the acoustic sum rule, and find the modes."}, "notes": ["Its times may leave out other runs that it had begun."], "structure": {"cell": {"a": 8.787, "c": 10.24}, "sites": [["Sc", "18f", 0.043, 0.2676, 0.2045], ["Cr", "3a", 0, 0, 0], ["Cr", "3b", 0, 0, 0.5], ["O", "18f", 0.0244, 0.2085, 0.4009], ["O", "18f", 0.0276, 0.1868, 0.8788]], "relaxed_in": "revTPSS", "starting_structure": "a calculated one from the Alexandria database"}, "notes_on_the_results": {"notes": ["The electrons did not reach self-consistency in VASP."]}, "run_times": {"this_calculation": ["VASP, revTPSS forces in one displaced cell for Γ phonons, 10 runs (20 atoms, 81 k-points, spin-polarised): 15 to 33 min each on 16 vCPUs, summing to 3.5 h.", "VASP, revTPSS forces in one displaced cell for Γ phonons, with its SCF unconverged (20 atoms, 81 k-points, spin-polarised): 2.5 h on 16 vCPUs (AMD EPYC).", "Together these used 96 vCPU-hours."]}}